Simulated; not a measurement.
{"material": "amorphous Ga₂O₃", "defect": "Al in place of Ga", "method": "These results are calculated by density functional theory, in the hybrid HSE06 unless a key names another functional. The film is modelled by 6 periodic cells, with no surface, which were chosen from 8 for a low energy and a wide gap. First the learned potential PET-MAD-S 1.6 quenched them from the melt at about 50 K/ps, with springs to keep hot anions from pairing. r²SCAN then aged each by keeping whichever of over 100 local disturbances lowered it, and r²SCAN+rVV10 relaxed it to zero stress. Plain r²SCAN then relaxed its atoms once more. Each site is a random Ga atom of a cell. The film only relaxes about the defect, and isn't melted or annealed with it, so an impurity that was there during growth may be bonded otherwise. Our plane-wave PAW DFT code relaxed each charge at fixed volume and spin, first in r²SCAN (500 eV) from distorted starts and from the neighbouring charges' structures, and then in HSE06 (450 eV) from the best of those, at the k-point (¼, ¼, ¼), with Γ too for the band edges. Spin–orbit coupling and zero-point motion are left out. Charged cells have Kumagai and Oba's correction, and vertical levels that of Gake et al., both in our own code, with the film's dielectric constants from perturbation theory in r²SCAN, at Γ in one to three of its cells.", "known_error": "In our tests, mostly on vacancies, H and main-group guests in oxides and nitrides, a site's thermodynamic level in HSE06 moved by 0.05 eV in VASP at the same structures (root mean square), by 0.2 in a cell four times as large, and by 0.2 with 60% more starts, which moved a mean of six sites by 0.1. Most hardly moved, and a few by 1 eV or more. Those starts moved HSE06's vertical levels by 0.4 eV, and formation energies in both HSE06 and r²SCAN by 0.2, apart from two sites in Si₃N₄. Where we compared them, HSE06's gaps of such cells lay from about 1.5 eV under measured ones (SiO₂ and AlN) to about 1 over (Nb₂O₅), so whether a level near an edge is in a real film's gap isn't settled.", "check_against_measurements": "In HSE06, eleven vertical levels in amorphous oxides were 0.9 eV from measured absorption, photoemission and detrapping energies (root mean square), which misses our bar of 0.6, though an absorption also has the attraction that these leave out. The error in a change was 1.2 eV, against 2.1 for predicting none. HSE06's thermodynamic levels in two silicate glasses failed against redox potentials in melts: under 80% of pairs were in order, and changes were worse than predicting none. A melt compensates each charge and these cells don't, and the errors follow the defect's charge, by about 1 eV for each unit.", "definitions": "A level is the Fermi level at which two relaxed charges are equal in energy, whatever barrier lies between them. A vertical level keeps the atoms of its first charge, and has no attraction between electron and hole. Each method's edges are its own highest filled and lowest empty levels of the same cell with nothing added. They can be tail states, and they and the film's own traps can lie on the miscoordinated atoms that a fast quench leaves. U is the level at which a charge gains an electron less that at which it loses one. It is given only at sites where every carrier is on or beside the defect, and the spin on the Al changes in both steps with no bond between anions made or broken, so its mean needn't be the difference of the mean levels. A carrier counts as spread if under about half of it lies in a sphere of 15 atoms' volume. So small a cell can't hold a shallow, hydrogen-like state. A state with no unpaired electron is spin-restricted. Each method has its own state of each charge, which is the lowest that it found, except that one with a spread carrier has to be 0.7 eV lower to count, and one with a carrier trapped elsewhere 0.5 eV. Charges that weren't tried can be lower, as the film itself can trap further carriers. A bond is any contact within 0.45 Å of the covalent radii's sum that no third atom bridges at over 80°. Formation energies have the Fermi level at the method's own valence edge, and exchange atoms with fcc Al and α-Ga. They leave out what the glass itself gained, where undoing the defect shows a gain. If the Al held all the change, its formal valence would be the charge plus 3. An atom's spin or share is that in its Voronoi cell.", "charges_tried": ["+1", "0", "−1"], "site": "1 of 6", "place_angstrom": [0.08, 9.61, 6.34], "bonds_of_the_Ga_that_was_there_in_r2scan": "O at 1.85, O at 1.89, O at 1.93, O at 1.96, O at 2.02 Å", "the_host_cells_atoms_by_number_of_bonds_in_r2scan": {"Ga": {"4": 16, "5": 20, "6": 6}, "O": {"2": 1, "3": 50, "4": 12}}, "structure_before_relaxing_made_from_the_r2scan_host": {"lattice_angstrom": [[11.111, 0.098, 0.059], [0.102, 10.433, 0.263], [0.052, 0.265, 10.515]], "positions_angstrom": {"Ga1": [1.2, 8.9, 10.68], "Ga2": [6.72, 6.31, 1.29], "Ga3": [4.69, 10.46, 4.02], "Ga4": [2.4, 1.36, 5.32], "Ga5": [0.75, 6.71, 3.29], "Ga6": [3.93, 7.1, 3.35], "Ga7": [7.64, 6.76, 4.57], "Ga8": [7.87, 10.58, 6.47], "Ga9": [4.87, 10.24, 7.3], "Ga10": [8.64, 5.41, 9.49], "Ga11": [9.61, 8.95, 4.11], "Ga12": [8.02, 1.93, 9.23], "Ga13": [0.39, 2.63, 6.72], "Ga14": [7.77, 4.08, 3.4], "Ga15": [0.97, 6.97, 7.98], "Ga16": [3.79, 9.96, 0.9], "Ga17": [10.51, 0.43, 1.22], "Ga18": [8.23, 3.24, 6.55], "Ga19": [3.12, 8.26, 6.11], "Ga20": [4.16, 3.68, 3.56], "Ga21": [2.59, 4.76, 1.36], "Ga22": [6.22, 7.37, 7.66], "Ga23": [4.3, 7.14, -0.04], "Ga24": [2.93, 4.66, 9.01], "Ga25": [8.02, 1.29, 3.11], "Ga26": [6.53, 9.09, 2.54], "Ga27": [5.93, 2.19, 5.08], "Ga28": [11.17, 5.56, 0.23], "Ga29": [2.01, 1.66, 2.13], "Ga30": [10.14, 5.52, 5.84], "Ga31": [9.03, 7.78, 7.33], "Ga32": [10.0, 10.26, 9.36], "Ga33": [2.04, 0.91, 8.44], "Ga34": [4.84, 1.81, 9.4], "Ga35": [6.63, 9.51, 9.96], "Ga36": [2.34, 5.07, 5.67], "Ga37": [6.11, 4.3, 9.17], "Ga38": [0.19, 2.93, 9.98], "Ga39": [1.76, 9.59, 3.54], "Ga40": [5.45, 4.99, 6.27], "Ga41": [9.3, 7.79, 1.32], "O42": [0.67, 5.65, 4.84], "O43": [8.42, 4.74, 5.06], "O44": [9.87, 1.63, 9.94], "O45": [1.35, 1.06, 3.73], "O46": [4.57, 8.45, 7.22], "O47": [9.44, 6.3, 0.33], "O48": [6.98, 5.29, 10.53], "O49": [6.32, 3.35, 6.48], "O50": [10.19, 9.11, 7.94], "O51": [9.38, 10.47, 2.79], "O52": [3.31, 0.21, 2.27], "O53": [7.96, 6.62, 8.27], "O54": [5.05, 6.97, 1.65], "O55": [0.92, 10.22, 9.39], "O56": [5.86, 0.36, 5.68], "O57": [6.41, 2.52, 10.02], "O58": [6.35, 0.44, 2.95], "O59": [6.27, 6.57, 5.77], "O60": [1.62, 4.32, 10.32], "O61": [8.36, 1.51, 7.41], "O62": [7.78, 8.47, 3.81], "O63": [10.22, 7.58, 2.89], "O64": [8.16, 10.44, 9.82], "O65": [10.25, 4.5, 9.85], "O66": [0.38, 8.89, 4.62], "O67": [3.64, 5.74, 10.38], "O68": [8.52, 2.85, 2.34], "O69": [0.92, 5.52, 1.83], "O70": [4.03, 4.3, 5.38], "O71": [4.33, 3.49, 8.84], "O72": [3.28, 6.74, 5.17], "O73": [3.1, 8.75, 10.64], "O74": [2.18, 5.53, 7.55], "O75": [7.44, 8.9, 7.27], "O76": [5.54, 0.32, 8.58], "O77": [3.28, 0.93, 7.07], "O78": [2.23, 7.81, 2.95], "O79": [1.09, 9.78, 1.73], "O80": [7.93, 3.86, 8.5], "O81": [5.6, 9.77, 0.94], "O82": [10.49, 6.39, 7.51], "O83": [9.42, 10.05, 5.62], "O84": [0.97, 7.19, 9.83], "O85": [3.13, 3.08, 2.04], "O86": [3.21, 1.14, 9.99], "O87": [0.48, 1.89, 1.13], "O88": [9.24, 7.21, 5.5], "O89": [3.11, 9.82, 5.07], "O90": [5.81, 7.92, 9.49], "O91": [5.99, 3.47, 3.66], "O92": [4.11, 1.82, 4.41], "O93": [7.49, 8.07, 1.14], "O94": [7.46, 5.83, 2.9], "O95": [3.5, 5.32, 2.93], "O96": [1.15, 2.55, 8.43], "O97": [0.75, 0.82, 6.42], "O98": [10.28, 9.09, 0.47], "O99": [5.37, 5.64, 8.01], "O100": [1.76, 3.19, 5.65], "O101": [7.83, 1.84, 4.92], "O102": [1.56, 8.43, 7.06], "O103": [5.03, 8.63, 3.61], "O104": [10.06, 3.75, 6.6], "Al105": [0.08, 9.61, 6.34]}}, "gap_in_hse06_ev": 3.86, "gap_in_r2scan_ev": 2.68, "levels": [{"charges": "+1/0", "above_valence_edge_in_hse06_ev": 0.37, "below_conduction_edge_in_hse06_ev": 3.49, "above_valence_edge_in_r2scan_ev": 0.02, "notes_on_hse06": ["Here the spin changes on the atoms beside the Al, and hardly on the Al itself."]}, {"charges": "0/−1", "above_valence_edge_in_hse06_ev": null, "below_conduction_edge_in_hse06_ev": null, "notes_on_hse06": ["Here there is no value, as a carrier is spread over the cell at charge −1."]}], "vertical_levels": [{"from_charge": "+1", "to_charge": "0", "above_valence_edge_in_hse06_ev": 1.8, "below_conduction_edge_in_hse06_ev": 2.06}], "states_in_hse06": [{"charge": "+1", "unpaired_electrons": 1, "carriers": "on or beside the defect", "lowest_of_the_charges_tried_at_fermi_levels": "below 0.37 eV", "formation_energy_in_r2scan_ev": -2.96, "correction_included_in_hse06_ev": 0.08, "bonds_of_the_added_Al": "O at 1.76, O at 1.82, O at 1.86, O at 1.88, O at 1.90 Å", "atoms_with_most_spin": [{"atom": "O66", "spin": 0.69, "from_the_added_atom_angstrom": 1.9, "bonds": "Al at 1.86, Ga at 1.98, Ga at 2.10 Å"}, {"atom": "O83", "spin": 0.2, "from_the_added_atom_angstrom": 1.9, "bonds": "Ga at 1.87, Al at 1.88, Ga at 1.95 Å"}], "other_minima": [{"uncorrected_energy_over_this_in_hse06_ev": -0.37, "unpaired_electrons": 1, "carriers": "some trapped elsewhere in the film"}, {"uncorrected_energy_over_this_in_hse06_ev": 0.45, "unpaired_electrons": 1}], "unpaired_electrons_tried_in_either_method": [1], "starts": {"HSE06": 3, "r²SCAN": 8}, "largest_force_ev_per_angstrom": 0.035, "relaxed_positions_of_atoms_that_moved_over_0.15_angstrom": {"O66": [0.37, 9.06, 4.71], "O78": [2.16, 7.82, 3.1], "O83": [9.56, 9.99, 5.63]}}, {"charge": "0", "unpaired_electrons": 0, "lowest_of_the_charges_tried_at_fermi_levels": "above 0.37 eV", "formation_energy_in_r2scan_ev": -2.94, "bonds_of_the_added_Al": "O at 1.78, O at 1.82, O at 1.86, O at 1.88, O at 1.97 Å", "unpaired_electrons_tried_in_either_method": [0], "starts": {"HSE06": 1, "r²SCAN": 7}, "largest_force_ev_per_angstrom": 0.027}, {"charge": "−1", "unpaired_electrons": 1, "carriers": "some spread over the cell", "bonds_of_the_added_Al": "O at 1.78, O at 1.82, O at 1.86, O at 1.89, O at 1.96 Å", "atoms_with_most_spin": [{"atom": "Ga1", "spin": 0.02, "from_the_added_atom_angstrom": 4.6, "bonds": "O at 1.86, O at 1.90, O at 1.93, O at 1.94, O at 2.04 Å"}], "unpaired_electrons_tried_in_either_method": [1], "starts": {"HSE06": 2, "r²SCAN": 11}, "largest_force_ev_per_angstrom": 0.01}]}